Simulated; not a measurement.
{"series": "Crystals in P6/mmm with 2 B, 2+6 Ni and 1+1 X in the primitive cell: Hall coefficients", "what_changes": "the element X, and at times its site or the structure's type", "about": "These values are gathered from the members' own records, and the series may have further members that aren't given here. A pair of members is compared in the methods that have both. The methods disagree on it if two put it in opposite orders, each by more than any stated margin, and it's otherwise too close to tell if one is within that margin. Signs are counted likewise. A percentage is null where the mean size is within the margin. Agreement between methods doesn't show that they're right.", "quantities": [{"quantity": "the mean weak-field Hall coefficient at 295 K, for equal mean free paths, in 1e-10 m³/C", "methods_and_checks": ["Plane-wave PAW DFT, on perfect crystals at zero pressure, some of which may really be disordered, or stable only at another pressure or temperature. The main method is r²SCAN. Every method takes the main one's 0 K lattice. The transport is semiclassical, and the scattering isn't calculated: all states are assumed to have equal paths. The mean is a third of the Hall tensor's trace, and is negative for electrons. Our Hall coefficients missed their lab check, which was fixed beforehand for equal paths. In 15 nonmagnetic compounds at room temperature, two of them silicides and none an aluminide, the main method's differed from the measured ones by a median 59%, with one sign wrong, and 5 of 14 elements' signs were wrong too. For equal times the compounds' differed by 57%, with no sign wrong. With the phonons' own scattering they differed by 39%, with no sign wrong, in the 14 that gave a value. Most of the measurements are of films or were read off figures, and three doubtful ones were left out. Other studies of three of our worst misses, which we looked for only afterwards, differ from those used by up to tenfold and lie nearer to ours, so these figures may overstate our errors up to twofold."], "members": [{"member": "CaNi4B (P6/mmm)", "note": "In HSE06 the program warned of a possible lower state, with a gap or unpaired spins, though true metals can get that warning too. None was searched for. In r²SCAN its bands' parts of the mean Hall coefficient for equal paths nearly cancel, so unequal scattering could change even its sign.", "r²SCAN": -0.65, "PBEsol": -1.01, "LAK": 0.291, "HSE06": -0.96}, {"member": "YNi4B (P6/mmm)", "note": "In HSE06 the program warned of a possible lower state, with a gap or unpaired spins, though true metals can get that warning too. None was searched for. For a field along at least one axis, the Hall coefficient's sign depends on the scattering. In r²SCAN its bands' parts of the mean Hall coefficient for equal paths nearly cancel, so unequal scattering could change even its sign. In r²SCAN its ρλ differs 2.7-fold between directions, so a polycrystal's Hall coefficient can lie far from this mean. In r²SCAN, LAK and r²SCAN with spin–orbit coupling the Hall tensor's terms change sharply with energy, which our row of energies may not resolve, so at 295 K it may be 10% off or more.", "r²SCAN": 0.395, "PBEsol": 0.542, "LAK": 0.199, "HSE06": 1.78, "r²SCAN with spin–orbit coupling": 0.362}, {"member": "LaNi4B (P6/mmm)", "note": "In HSE06 the program warned of a possible lower state, with a gap or unpaired spins, though true metals can get that warning too. None was searched for. In r²SCAN its ρλ differs 3.5-fold between directions, so a polycrystal's Hall coefficient can lie far from this mean.", "r²SCAN": 2.97, "PBEsol": 3.09, "LAK": 2.87, "HSE06": 4.08, "r²SCAN with spin–orbit coupling": 2.77}, {"member": "LuNi4B (P6/mmm)", "note": "In HSE06 the program warned of a possible lower state, with a gap or unpaired spins, though true metals can get that warning too. None was searched for. For a field along at least one axis, the Hall coefficient's sign depends on the scattering. In r²SCAN its bands' parts of the mean Hall coefficient for equal paths nearly cancel, so unequal scattering could change even its sign. In r²SCAN its ρλ differs 2.5-fold between directions, so a polycrystal's Hall coefficient can lie far from this mean.", "r²SCAN": 0.216, "PBEsol": 0.511, "LAK": 0.31, "HSE06": 1.33, "r²SCAN with spin–orbit coupling": 0.275}], "agreement": {"margin": 0.05, "all methods": {"on_each_member's_sign": {"agree": 3, "disagree": 1}, "on_each_pair's_order": {"agree": 3, "disagree": 2, "too_close_to_tell": 1}}, "PBEsol against r²SCAN": {"on_each_member's_sign": {"agree": 4, "disagree": 0}, "on_each_pair's_order": {"agree": 5, "disagree": 0, "too_close_to_tell": 1}, "mean_difference": 0.0505, "mean_absolute_difference_as_percent_of_the_mean_size": 21.8, "mean_absolute_difference_in_changes_between_members_as_percent_of_their_mean_size": 18.0}, "LAK against r²SCAN": {"on_each_member's_sign": {"agree": 3, "disagree": 1}, "on_each_pair's_order": {"agree": 3, "disagree": 2, "too_close_to_tell": 1}, "mean_difference": 0.185, "mean_absolute_difference_as_percent_of_the_mean_size": 31.5, "mean_absolute_difference_in_changes_between_members_as_percent_of_their_mean_size": 32.7}, "HSE06 against r²SCAN": {"on_each_member's_sign": {"agree": 4, "disagree": 0}, "on_each_pair's_order": {"agree": 6, "disagree": 0}, "mean_difference": 0.825, "mean_absolute_difference_as_percent_of_the_mean_size": 92.6, "mean_absolute_difference_in_changes_between_members_as_percent_of_their_mean_size": 46.1}, "r²SCAN with spin–orbit coupling against r²SCAN": {"on_each_member's_sign": {"agree": 3, "disagree": 0}, "on_each_pair's_order": {"agree": 3, "disagree": 0}, "mean_difference": -0.058, "mean_absolute_difference_as_percent_of_the_mean_size": 8.2, "mean_absolute_difference_in_changes_between_members_as_percent_of_their_mean_size": 9.4}}}, {"quantity": "the mean weak-field Hall coefficient at 295 K, for equal relaxation times, in 1e-10 m³/C", "methods_and_checks": ["Plane-wave PAW DFT, on perfect crystals at zero pressure, some of which may really be disordered, or stable only at another pressure or temperature. The main method is r²SCAN. Every method takes the main one's 0 K lattice. The transport is semiclassical, and the scattering isn't calculated: all states are assumed to have equal times. The mean is a third of the Hall tensor's trace, and is negative for electrons. Our Hall coefficients missed their lab check, which was fixed beforehand for equal paths. In 15 nonmagnetic compounds at room temperature, two of them silicides and none an aluminide, the main method's differed from the measured ones by a median 59%, with one sign wrong, and 5 of 14 elements' signs were wrong too. For equal times the compounds' differed by 57%, with no sign wrong. With the phonons' own scattering they differed by 39%, with no sign wrong, in the 14 that gave a value. Most of the measurements are of films or were read off figures, and three doubtful ones were left out. Other studies of three of our worst misses, which we looked for only afterwards, differ from those used by up to tenfold and lie nearer to ours, so these figures may overstate our errors up to twofold."], "members": [{"member": "CaNi4B (P6/mmm)", "note": "In HSE06 the program warned of a possible lower state, with a gap or unpaired spins, though true metals can get that warning too. None was searched for. In r²SCAN its bands' parts of the mean Hall coefficient for equal paths nearly cancel, so unequal scattering could change even its sign.", "r²SCAN": -2.13, "PBEsol": -1.78, "LAK": -2.69, "HSE06": -1.54}, {"member": "YNi4B (P6/mmm)", "note": "In HSE06 the program warned of a possible lower state, with a gap or unpaired spins, though true metals can get that warning too. None was searched for. For a field along at least one axis, the Hall coefficient's sign depends on the scattering. In r²SCAN its bands' parts of the mean Hall coefficient for equal paths nearly cancel, so unequal scattering could change even its sign. In r²SCAN its ρλ differs 2.7-fold between directions, so a polycrystal's Hall coefficient can lie far from this mean. In r²SCAN, LAK and r²SCAN with spin–orbit coupling the Hall tensor's terms change sharply with energy, which our row of energies may not resolve, so at 295 K it may be 10% off or more.", "r²SCAN": 2.41, "PBEsol": 2.36, "LAK": 2.16, "HSE06": 3.2, "r²SCAN with spin–orbit coupling": 2.53}, {"member": "LaNi4B (P6/mmm)", "note": "In HSE06 the program warned of a possible lower state, with a gap or unpaired spins, though true metals can get that warning too. None was searched for. In r²SCAN its ρλ differs 3.5-fold between directions, so a polycrystal's Hall coefficient can lie far from this mean.", "r²SCAN": 4.4, "PBEsol": 4.28, "LAK": 4.28, "HSE06": 4.91, "r²SCAN with spin–orbit coupling": 4.1}, {"member": "LuNi4B (P6/mmm)", "note": "In HSE06 the program warned of a possible lower state, with a gap or unpaired spins, though true metals can get that warning too. None was searched for. For a field along at least one axis, the Hall coefficient's sign depends on the scattering. In r²SCAN its bands' parts of the mean Hall coefficient for equal paths nearly cancel, so unequal scattering could change even its sign. In r²SCAN its ρλ differs 2.5-fold between directions, so a polycrystal's Hall coefficient can lie far from this mean.", "r²SCAN": 1.82, "PBEsol": 1.96, "LAK": 1.96, "HSE06": 2.71, "r²SCAN with spin–orbit coupling": 2.06}], "agreement": {"margin": 0.05, "all methods": {"on_each_member's_sign": {"agree": 4, "disagree": 0}, "on_each_pair's_order": {"agree": 6, "disagree": 0}}, "PBEsol against r²SCAN": {"on_each_member's_sign": {"agree": 4, "disagree": 0}, "on_each_pair's_order": {"agree": 6, "disagree": 0}, "mean_difference": 0.08, "mean_absolute_difference_as_percent_of_the_mean_size": 6.1, "mean_absolute_difference_in_changes_between_members_as_percent_of_their_mean_size": 7.9}, "LAK against r²SCAN": {"on_each_member's_sign": {"agree": 4, "disagree": 0}, "on_each_pair's_order": {"agree": 6, "disagree": 0}, "mean_difference": -0.198, "mean_absolute_difference_as_percent_of_the_mean_size": 9.9, "mean_absolute_difference_in_changes_between_members_as_percent_of_their_mean_size": 11.1}, "HSE06 against r²SCAN": {"on_each_member's_sign": {"agree": 4, "disagree": 0}, "on_each_pair's_order": {"agree": 6, "disagree": 0}, "mean_difference": 0.695, "mean_absolute_difference_as_percent_of_the_mean_size": 25.8, "mean_absolute_difference_in_changes_between_members_as_percent_of_their_mean_size": 6.6}, "r²SCAN with spin–orbit coupling against r²SCAN": {"on_each_member's_sign": {"agree": 3, "disagree": 0}, "on_each_pair's_order": {"agree": 3, "disagree": 0}, "mean_difference": 0.02, "mean_absolute_difference_as_percent_of_the_mean_size": 7.6, "mean_absolute_difference_in_changes_between_members_as_percent_of_their_mean_size": 20.9}}}, {"quantity": "the transverse magnetoresistance at 295 K, in 10 T and for a path of 10 nm, in %", "methods_and_checks": ["Plane-wave PAW DFT, on perfect crystals at zero pressure, some of which may really be disordered, or stable only at another pressure or temperature. The main method is r²SCAN. Every method takes the main one's 0 K lattice. The transport is semiclassical, and the scattering isn't calculated: all states are assumed to have equal paths. It's a mean over three axes at right angles, and has no lab check."], "members": [{"member": "CaNi4B (P6/mmm)", "note": "In HSE06 the program warned of a possible lower state, with a gap or unpaired spins, though true metals can get that warning too. None was searched for.", "r²SCAN": 1.6, "PBEsol": 1.5, "LAK": 1.9, "HSE06": 1.1}, {"member": "YNi4B (P6/mmm)", "note": "In HSE06 the program warned of a possible lower state, with a gap or unpaired spins, though true metals can get that warning too. None was searched for.", "r²SCAN": 2.9, "PBEsol": 3.0, "LAK": 2.9, "HSE06": 2.2, "r²SCAN with spin–orbit coupling": 2.7}, {"member": "LaNi4B (P6/mmm)", "note": "In HSE06 the program warned of a possible lower state, with a gap or unpaired spins, though true metals can get that warning too. None was searched for.", "r²SCAN": 2.2, "PBEsol": 2.3, "LAK": 2.2, "HSE06": 2.4, "r²SCAN with spin–orbit coupling": 2.1}, {"member": "LuNi4B (P6/mmm)", "note": "In HSE06 the program warned of a possible lower state, with a gap or unpaired spins, though true metals can get that warning too. None was searched for.", "r²SCAN": 3.0, "PBEsol": 3.0, "LAK": 2.9, "HSE06": 2.2, "r²SCAN with spin–orbit coupling": 2.7}], "agreement": {"margin": 0.01, "all methods": {"on_each_member's_sign": {"agree": 4, "disagree": 0}, "on_each_pair's_order": {"agree": 3, "disagree": 2, "too_close_to_tell": 1}}, "PBEsol against r²SCAN": {"on_each_member's_sign": {"agree": 4, "disagree": 0}, "on_each_pair's_order": {"agree": 5, "disagree": 0, "too_close_to_tell": 1}, "mean_difference": 0.025, "mean_absolute_difference_as_percent_of_the_mean_size": 3.1, "mean_absolute_difference_in_changes_between_members_as_percent_of_their_mean_size": 14.3}, "LAK against r²SCAN": {"on_each_member's_sign": {"agree": 4, "disagree": 0}, "on_each_pair's_order": {"agree": 5, "disagree": 0, "too_close_to_tell": 1}, "mean_difference": 0.05, "mean_absolute_difference_as_percent_of_the_mean_size": 4.1, "mean_absolute_difference_in_changes_between_members_as_percent_of_their_mean_size": 24.5}, "HSE06 against r²SCAN": {"on_each_member's_sign": {"agree": 4, "disagree": 0}, "on_each_pair's_order": {"agree": 3, "disagree": 2, "too_close_to_tell": 1}, "mean_difference": -0.45, "mean_absolute_difference_as_percent_of_the_mean_size": 22.7, "mean_absolute_difference_in_changes_between_members_as_percent_of_their_mean_size": 65.3}, "r²SCAN with spin–orbit coupling against r²SCAN": {"on_each_member's_sign": {"agree": 3, "disagree": 0}, "on_each_pair's_order": {"agree": 2, "disagree": 0, "too_close_to_tell": 1}, "mean_difference": -0.2, "mean_absolute_difference_as_percent_of_the_mean_size": 7.4, "mean_absolute_difference_in_changes_between_members_as_percent_of_their_mean_size": 25.0}}}]}